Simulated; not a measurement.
{"film": "amorphous In₂O₃", "guest": "Sb", "method": "Plane-wave PAW DFT in our DFT code, at Γ, in fixed periodic cells with one added atom of the guest. Many starts were proposed by a learned potential, and r²SCAN found every structure here, with a cutoff of 330 eV, coarse grids and a held total spin. Energies are single points at those structures, with a free spin and the program's search for lower electronic states, in r²SCAN, r²SCAN+rVV10 and PBEsol at 570 eV, and in HSE06 and DD-PBE0 at 510 eV. (The cutoffs are smooth, and the program's warnings quote their upper ends, 10% higher.) Another method may prefer another site, spin or path than r²SCAN's. DD-PBE0 is PBE0 with 1/ε∞ of exact exchange, here 0.23. A full shell with a wide gap was tested for a magnetic state only in r²SCAN. There is no spin–orbit coupling, and no thermal or zero-point term. A cell's highest filled and lowest empty Kohn–Sham levels are given where they lie at the guest, shifted for its images, which can put them outside the gap.", "cells": "The film is modelled by 6 periodic cells, with no surface, which were chosen from 8 for a low energy and a wide gap. First the learned potential PET-MAD-S 1.6 quenched them from the melt at a median rate of about 60 K/ps, with springs to keep hot anions from pairing. r²SCAN, in an earlier build of our DFT code, then aged each by keeping whichever of over 100 local disturbances lowered it, and r²SCAN+rVV10 relaxed it to zero stress. This record uses 2 of them.", "check_against_measurements": "We found no measured energy of solution or charge level to check these against. Ten ions' bonds in silica, two silicate glasses and As₂Se₃ were a mean of 3.7% from those in X-ray absorption, and mostly too long, which missed our mark of 3%. The measured ions have compensating charges nearby, which these lack, and six are in a glass of another composition.", "known_errors": "Cells scatter by a median 0.14 eV, and in 10 trials another seed's first search moved the stablest energy by a mean of 0.15 eV (each about 6% of a typical one), and at worst by 0.65 eV. In cells four times as large, 9 energies at charge +1 moved by a mean of 0.02 eV (about 1%), 16 at +2 by 0.10 eV (2%), and 10 at higher charges by 0.25 eV (5%), and at worst by 0.53 eV. About a tenth of charged sites have a potential that is centred away from the guest, and can be further off. VASP's r²SCAN, at the same structures, differed from 21 energies of solution by a mean of 0.04 eV (1.5%). A search twice as hard found a site over 0.1 eV lower for 16 of 81 charges, and ended that much higher for 3. Real films have rarer and deeper sites, and other defects, than a few small cells do, and their density may differ.", "film_alone": {"atoms_in_a_cell": {"In": 42, "O": 63}, "density_g_per_cm3": 7.13, "r²SCAN_permittivity_at_Γ_as_a_median_of_three_cells": {"static": 15.25, "optical": 4.4}, "gap_at_Γ_eV": {"r²SCAN": 1.14, "r²SCAN+rVV10": 1.1, "PBEsol": 0.56, "HSE06": 2.1, "DD-PBE0": 2.64}}, "definitions": "An energy of solution is that of moving one atom from its own crystal (rhombohedral Sb, relaxed in each semilocal method on a dense mesh), or from the vacuum, to the lowest site found in a cell. Any electrons go to or from the middle of that method's gap. A real contact sets another Fermi level, and each eV higher adds the charge × 1 eV, so a negative energy needn't mean that the metal dissolves. A charge is the whole cell's, and needn't be the guest's oxidation state. Its images are corrected by Kumagai and Oba's scheme. Charges from −1 to +5 were tried. A learned potential relaxed over 100 starts in a cell, in its voids and its bonds, and at each charge r²SCAN relaxed the lowest few and some others. In cell 1 r²SCAN also started from low sites found there for Ta. In cell 2 r²SCAN also started from low sites found there for Ta. The guest replaces no atom, so a slow reaction with the film could end lower. A charge has values only if r²SCAN leaves no loose electron, hole or spin in the film in at least half of the cells, though the film's own bonds may take up or give a pair of electrons. A level under 0 or over the gap lies in a band. Two of the film's atoms count as bonded up to 0.33 Å over their covalent radii's sum, unless both are Si, Ge, B or P and they share two or more N, O or C neighbours. A bond is listed as broken or made only if their distance also changes by over 0.5 Å, and a metal's contacts with metals, Si or Ge aren't listed.", "stablest_charge_at_mid-gap": {"r²SCAN": "+5", "r²SCAN+rVV10": "+5", "PBEsol": "+5", "HSE06": "+5", "DD-PBE0": "+5"}, "its_mean_energy_of_solution_eV": {"from_its_crystal": {"r²SCAN": -4.51, "r²SCAN+rVV10": -4.87, "PBEsol": -5.03}, "from_the_free_atom": {"r²SCAN": -7.06, "r²SCAN+rVV10": -7.66, "PBEsol": -8.13, "HSE06": -8.25, "DD-PBE0": -8.28}}, "references'_moments_μB": {"the_free_atom": 3.0}, "methods_agree_on": {"the_sign_from_its_crystal": true, "the_sign_from_the_free_atom": true}, "by_charge": {"+5": {"mean_from_its_crystal_eV": {"r²SCAN": -4.51, "r²SCAN+rVV10": -4.87, "PBEsol": -5.03}, "mean_from_the_free_atom_eV": {"r²SCAN": -7.06, "r²SCAN+rVV10": -7.66, "PBEsol": -8.13, "HSE06": -8.25, "DD-PBE0": -8.28}, "r²SCAN_lowest_sites": {"cell 1": {"from_its_crystal_eV": -4.12, "charge_correction_in_that_eV": 1.63, "film's_bonds_changed": {"broken": {"In–O": 42}, "made": {"In–O": 38}}, "neighbours_Å": "O 1.93, O 1.93, O 1.97, O 2.00, O 2.05, O 2.09", "guest's_Bader_charge_e": 3.08, "cell's_moment_μB": 0, "atoms_within_3.6_Å_of_the_guest_xyz": "O -0.78 -1.75 0.14; O 1.75 -0.53 0.62; O -0.58 0.56 1.80; O 0.75 -0.46 -1.79; O -1.91 0.53 -0.52; O 0.45 1.93 -0.69; In -1.37 2.10 -1.85; In 2.79 -1.08 -1.20; In -0.96 2.62 1.98; In -3.23 0.27 1.26; In -0.14 -3.30 -1.15; In 2.12 -1.01 2.60"}, "cell 2": {"from_its_crystal_eV": -4.91, "charge_correction_in_that_eV": 1.84, "film's_bonds_changed": {"broken": {"In–O": 44}, "made": {"In–O": 47}}, "neighbours_Å": "O 1.93, O 1.93, O 2.00, O 2.02, O 2.05, O 2.12", "guest's_Bader_charge_e": 3.07, "cell's_moment_μB": 0, "atoms_within_3.6_Å_of_the_guest_xyz": "O -1.05 -0.43 1.56; O 1.24 1.04 1.05; O 0.69 0.59 -1.78; O -1.22 -1.21 -1.05; O 1.48 -1.41 -0.12; O -1.49 1.37 -0.62; In -1.45 0.50 -2.56; In -2.75 -1.44 0.74; In 2.91 -0.07 -1.51; O -1.52 2.46 1.92; O 1.48 -1.63 2.82"}}}}, "charges_with_no_value": {"−1": "In r²SCAN an electron lies in the film, away from the guest, in most or all of the cells.", "0": "In r²SCAN an electron lies in the film, away from the guest, in most or all of the cells.", "+1": "In r²SCAN an electron lies in the film, away from the guest, in most or all of the cells.", "+2": "In r²SCAN an electron lies in the film, away from the guest, in most or all of the cells.", "+3": "In r²SCAN an electron lies in the film, away from the guest, in most or all of the cells.", "+4": "In r²SCAN an electron lies in the film, away from the guest, in most or all of the cells."}, "notes_on_the_results": {"doubts": ["The search found the cell lower at mid-gap at charge +4, which has no value."]}, "run_times": ["the guest's starting places, by geometry alone, 2 runs: 5 to 6 s each on 4 vCPUs (AMD EPYC 9755).", "relaxations with a learned potential, and not DFT, 28 runs (106 atoms): 3 to 18 s each on one shared H100.", "relaxations at each charge, in r²SCAN at the searches' cutoff, in our DFT code, 2 runs (106 atoms): 71 to 96 s each on one H100.", "relaxations at each charge, in r²SCAN at the searches' cutoff, in our DFT code, 4 runs (106 atoms): 3 to 41 s each on 4 vCPUs (AMD EPYC 9755).", "relaxations of the film with the guest taken out, in r²SCAN at the searches' cutoff, in our DFT code, 3 runs (105 atoms): 170 to 836 s each on 4 vCPUs (AMD EPYC 9755).", "single points in r²SCAN, with the search for lower states, in our DFT code, 3 runs (105 atoms): 61 to 114 s each on 8 vCPUs (AMD EPYC 9755).", "single points in r²SCAN, then r²SCAN+rVV10, then PBEsol, with the search for lower states, in our DFT code, 4 runs (105 to 106 atoms): 98 to 210 s each on 8 vCPUs (AMD EPYC, AMD EPYC 9755).", "single points in HSE06, then DD-PBE0, with the search for lower states, in our DFT code, 2 runs (105 atoms): 24 to 28 s each on one H200.", "single points in HSE06, then DD-PBE0, with the search for lower states, in our DFT code, 2 runs (106 atoms): 26 to 33 s each on one H100.", "the free atom in r²SCAN, in our DFT code (1 atoms): 38 s on 8 vCPUs (AMD EPYC).", "the free atom in r²SCAN+rVV10, in our DFT code (1 atoms): 64 s on 8 vCPUs (AMD EPYC).", "the free atom in PBEsol, in our DFT code (1 atoms): 25 s on 8 vCPUs (AMD EPYC).", "the free atom in HSE06, in our DFT code (1 atoms): 30 s on 8 vCPUs (AMD EPYC).", "the free atom in DD-PBE0, in our DFT code (1 atoms): 101 s on 8 vCPUs (Intel Xeon).", "the guest's own crystal, relaxed in r²SCAN, in our DFT code (2 atoms): 23 s on 8 vCPUs (AMD EPYC).", "the guest's own crystal, relaxed in r²SCAN+rVV10, in our DFT code (2 atoms): 21 s on 8 vCPUs (AMD EPYC).", "the guest's own crystal, relaxed in PBEsol, in our DFT code (2 atoms): 15 s on 8 vCPUs (AMD EPYC)."]}